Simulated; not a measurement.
{"film": "amorphous In–Ga–Zn oxide (In:Ga:Zn = 1:3:6)", "defect": "an oxygen vacancy", "method": "Plane-wave PAW DFT in VASP 6.6.1, with the potentials In_d, Ga_d_GW, Zn, O and H, at 450 eV, in a periodic amorphous cell of about 72 metal atoms, made self-consistent at the one k-point (¼, ¼, ¼). Each run begins with a rough one in PBEsol, which in a charged cell gives a BRMIX warning, as it starts from neutral atoms. Every run is a single point at a structure that r²SCAN relaxed in our DFT code, in a cell that a learned potential had quenched. A defect's structure is a minimum from a search about one site. It needn't be the lowest there, nor its charge the stable one. The cell has one defect for about 100 O, and a uniform background cancels any charge. Its O are matched to the perfect film's by the least movement, which also names any vacant site, and a distance from the defect is from the nearest of that site and its H. r²SCAN and LAK are meta-GGAs, and HSE06 is a screened hybrid. A shift is a core electron's binding energy, as XPS sees it, less its element's mean in the perfect cell. An initial-state shift has no hole, and is that of the depth of r²SCAN's 1s level, for the metals too. A shift with the hole comes from the cost in total energy of taking an electron from one atom's O 1s, In 3d, Ga 2p or Zn 2p shell and out of the cell, while the valence electrons relax, without spin, and the atoms and the other core electrons are held. That cost less the 1s level's depth is set against its mean over eight O, or two atoms of that metal, drawn at random from the perfect cell, and the difference is added to the initial-state shift. A defect's cell is aligned with the perfect one on the levels of the half of the atoms that lie furthest from the defect. The atoms described are any hydroxyl's O, the nearest metal to any H on metal and, where electrons are trapped, the nearby metal or pair of metals whose spheres gain most s electrons in r²SCAN. Beside an H, those must also match the metals that hold the electrons in our DFT code. If that leaves no O or no metal, the most changed one is added, which is that within 4 Å whose 1s level the defect moves most, up or down. In, Ga and Zn count as bonded to O within 2.65, 2.35 and 2.5 Å, and to H within 2.45, 2.2 and 2.25, and H to O within 1.3.", "film's_making": "The film is modelled by 8 cubic, periodic and stoichiometric cells of 154 atoms, with no surface and no hydrogen of their own. A learned potential cooled each from a melt, at 10 K/ps from 1,900 to 700 K, at no pressure. r²SCAN relaxed the cells to zero pressure, though a cube keeps a shear stress of about 1 GPa, and aged them: it put a vacancy (neutral, and +2) or a proton at each O, or a hydride beside each metal atom, relaxed, undid that and relaxed again, and kept any form that was over 0.04 eV lower with no O–O or metal–metal bond. A wider search can still find lower ones. A sputtered or ALD film isn't made so, and its structure may differ.", "known_errors": "An initial-state shift can have the wrong sign beside a defect: in our first 450 or so defects, r²SCAN's hole added 0.4 to 1.0 eV at a hydroxyl, and took 0.3 to 1.0 eV from a metal with trapped electrons, 0.2 ± 0.1 from a hydride's metal and 0.1 ± 0.2 from an O beside a vacancy. Beside a charged defect that was alone, with no free carriers, the shifts would be roughly 0.2 eV higher for each positive charge and lower for each negative one, which can be 100% of them, and that isn't added. The few drawn atoms leave the zero of the shifts with a hole unsure by about 0.04 eV, or 8% of a shift of 0.5 eV. In five defects' cells, a cutoff of 600 eV or four k-points moved r²SCAN's shifts by at most 0.01 eV, or 2% of their mean size. Between gases, such shifts were within about 5% of those of PySCF with all electrons, though each metal had only two or three gases. No larger cell was tried, and no second code has repeated a film.", "lab_check": "Against hydroxyls' measured O 1s shifts in eight crystalline hydroxides and oxyhydroxides, r²SCAN's were 14% (0.16 eV) off on average, mostly too small, which passes our bar of 25%. LAK's and HSE06's were 12% off. In amorphous InGaZnO₄, ZnGa₂O₄ and ZnAl₂O₄, seven separations of O 1s from a metal's line, less the same in that metal's own oxide, were 92% (0.23 eV) off in r²SCAN, which misses that bar, though the sources themselves scatter by 0.1 to 0.3 eV. The shifts of metal–metal bonds in GaSe and InSe had the right sign and were 33% too small, but are too few for a test. No shift at a vacancy or a hydride was checked.", "series": "XPS shifts: oxygen vacancies in amorphous In–Ga–Zn oxide (In:Ga:Zn = 1:3:6)", "cell": {"name": "cell 7, site 151", "atoms_with_no_defect": "In7 Ga21 Zn42 O84", "side_Å": 12.59, "film's_density_g/cm³": 5.44}, "charge": "0", "metals_about_the_vacant_site_in_the_perfect_film": "InGaZn2", "atoms_within_4_Å_of_the_defect_or_described_below,_by_their_numbers_in_this_cell,_xyz_in_Å": "the vacant site: 0.00 0.00 0.00; O 129: -1.36 -0.64 -0.34; In 4: 0.68 -1.42 -0.37; Ga 12: 1.64 1.01 -0.14; Zn 37: -0.85 0.69 -1.77; Zn 32: -1.56 0.16 1.45; O 89: 0.87 1.94 -1.62; O 143: 1.26 2.05 1.34; O 75: 0.74 -2.66 1.28; O 84: -2.52 1.80 1.01; O 98: 0.51 -2.67 -2.06; O 151: -1.84 -1.57 2.43; O 131: -0.16 -0.01 -3.42; Zn 46: -2.82 -1.98 -0.24; O 96: 3.48 0.75 0.05; O 144: -2.52 1.55 -2.05; O 112: -1.38 1.09 3.21; Zn 55: 0.52 -2.14 3.15; In 6: 1.70 1.05 -3.45; Zn 58: 0.35 3.85 1.03", "atoms": [{"line": "O 1s of atom 129", "is": "the most changed O within 4 Å", "neighbours_(and_how_many_O_each_metal_has)": "Zn at 1.98 Å (4 O), Zn at 1.99 Å (4 O), Zn at 2.01 Å (4 O), In at 2.18 Å (3 O)", "from_the_defect_Å": 1.54, "in_the_perfect_film": "Zn at 1.92 Å (4 O), Zn at 1.99 Å (4 O), Zn at 2.07 Å (5 O), In at 2.14 Å (5 O)", "moved_from_there_Å": 1.29, "initial-state_shift_in_r²SCAN_eV": 0.3, "of_which_the_change_from_the_perfect_film_eV": 0.55, "shift_with_the_hole_eV": {"r²SCAN": -0.03, "LAK": -0.05, "HSE06": -0.04}}, {"line": "In 3d of atom 4", "is": "a metal with a share of the trapped electrons", "neighbours": "O at 2.06, 2.11 and 2.18 Å; nearest metal Ga at 2.63 Å", "from_the_defect_Å": 1.62, "in_the_perfect_film": "O at 2.06, 2.10, 2.14, 2.14 and 2.18 Å; nearest metal Zn at 3.01 Å", "moved_from_there_Å": 1.31, "s_electrons_gained_in_r²SCAN": 0.17, "initial-state_shift_in_r²SCAN_eV": 0.61, "of_which_the_change_from_the_perfect_film_eV": 0.58, "shift_with_the_hole_eV": {"r²SCAN": 0.14, "LAK": 0.15, "HSE06": 0.11}}, {"line": "Ga 2p of atom 12", "is": "a metal with a share of the trapped electrons", "neighbours": "O at 1.84, 1.87 and 1.90 Å; nearest metal In at 2.63 Å", "from_the_defect_Å": 1.93, "in_the_perfect_film": "O at 1.82, 1.84, 1.85 and 1.86 Å; nearest metal Zn at 2.94 Å", "moved_from_there_Å": 0.27, "s_electrons_gained_in_r²SCAN": 0.07, "initial-state_shift_in_r²SCAN_eV": 0.42, "of_which_the_change_from_the_perfect_film_eV": 0.34, "shift_with_the_hole_eV": {"r²SCAN": -0.03, "LAK": -0.07, "HSE06": -0.02}}], "other_atoms_within_4_Å": {"columns": "the atom (and its neighbours), its distance from the defect in Å, its initial-state shift in r²SCAN, and the change in that from the perfect film, in eV", "rows": ["Zn 37 (4 O, was 5 O) 2.08 0.26 0.55", "Zn 32 (4 O) 2.14 0.22 0.13", "O 89 (InGaZn2) 2.67 0.48 0.33", "O 143 (Ga2Zn) 2.75 0.11 0.04", "O 75 (InGaZn) 3.04 0.07 0.15", "O 84 (Ga2Zn) 3.26 -0.32 -0.13", "O 98 (InGaZn2, was InGaZn) 3.41 0.24 0.51", "O 151 (InZn3) 3.43 -0.03 -0.18", "O 131 (InGaZn) 3.43 -0.28 0.08", "Zn 46 (4 O) 3.46 -0.09 -0.09", "O 96 (Ga2Zn) 3.56 0.20 -0.22", "O 144 (InGaZn) 3.60 0.19 0.07", "O 112 (GaZn3) 3.66 -0.45 0.06", "Zn 55 (4 O) 3.84 -0.18 -0.08", "In 6 (5 O) 3.99 -0.08 0.15", "Zn 58 (4 O) 4.00 -0.19 0.10"]}, "initial-state_shifts_in_r²SCAN_of_the_cell's_83_O": {"mean_change_from_the_perfect_film_of_the_11_within_4_Å_eV": 0.12, "greatest_eV": {"here": 0.77, "at_the_same_sites_in_the_perfect_film": 0.74}, "number_over_+0.8_eV": {"here": 0, "at_the_same_sites_in_the_perfect_film": 0}}, "mean_seconds_for_one_hole_on_16_vCPUs,_with_the_last_two_starting_from_r²SCAN's_orbitals": {"the start in PBEsol": 270, "r²SCAN": 344, "LAK": 637, "HSE06": 2639}, "run_times": ["r²SCAN ground state, with core levels and field gradients, in VASP, 2 runs (153 to 154 atoms): 479 to 504 s each on 16 vCPUs (AMD EPYC, Intel Xeon).", "single points with a core hole in r²SCAN, then LAK, then HSE06, in VASP, 3 runs (153 atoms): 3,576 to 4,253 s each on 16 vCPUs (AMD EPYC).", "LAK ground state, with core levels and field gradients, in VASP (153 atoms): 583 s on 16 vCPUs (Intel Xeon).", "HSE06 ground state, with core levels and field gradients, in VASP (153 atoms): 3,386 s on 16 vCPUs (AMD EPYC)."]}